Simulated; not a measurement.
{"formula": "C3H13CaO11P", "space_group": "P2_1", "property": "band gap under pressure", "method": {"name": "r²SCAN+rVV10, from cells of slightly less and more volume with the shape and atoms relaxed, at 0 K", "program": "dft", "known_error": "In our tests of r²SCAN on nine mostly stiff crystals without moments, the gap's dE/d ln V was on average 1.0 eV from the measured one and its dE/dP 7 meV per GPa, though a soft crystal's error per GPa can be many times that."}, "notes": ["Its molecules, chains or layers are only weakly bound to one another, so the modulus, and any slope per GPa, is rough.", "The remaining notes are on the crystal's structure and ground state.", "The gap in r²SCAN+rVV10 is typically 20 to 30% too narrow, by our tests."], "caution": "Some of these results are doubtful; see the notes after them.", "structure": {"cell": {"a": 5.695, "b": 7.644, "c": 12.307, "beta": 103.21}, "sites": [["Ca", "2a", 0.2468, 0.0012, 0.2205], ["H", "2a", 0.0641, 0.8261, 0.8083], ["H", "2a", 0.0606, 0.8107, 0.397], ["H", "2a", 0.0536, 0.803, 0.0003], ["H", "2a", 0.1488, 0.4184, 0.6755], ["H", "2a", 0.1403, 0.4389, 0.9937], ["H", "2a", 0.1004, 0.1892, 0.4208], ["H", "2a", 0.1323, 0.1551, 0.7335], ["H", "2a", 0.2371, 0.6759, 0.8581], ["H", "2a", 0.251, 0.5082, 0.3911], ["H", "2a", 0.4275, 0.2624, 0.0801], ["H", "2a", 0.4265, 0.0221, 0.5848], ["H", "2a", 0.4648, 0.2879, 0.5262], ["H", "2a", 0.4681, 0.081, 0.0258], ["C", "2a", 0.3307, 0.6795, 0.585], ["C", "2a", 0.4146, 0.4433, 0.3796], ["C", "2a", 0.4421, 0.2658, 0.4362], ["P", "2a", 0.4939, 0.0597, 0.8058], ["O", "2a", 0.0018, 0.8818, 0.0521], ["O", "2a", 0.016, 0.3371, 0.6817], ["O", "2a", 0.0673, 0.7138, 0.8457], ["O", "2a", 0.131, 0.7395, 0.5323], ["O", "2a", 0.2108, 0.0403, 0.7614], ["O", "2a", 0.2456, 0.1546, 0.3929], ["O", "2a", 0.3599, 0.5585, 0.6558], ["O", "2a", 0.394, 0.4157, 0.2626], ["O", "2a", 0.4319, 0.7394, 0.2188], ["O", "2a", 0.434, 0.4907, 0.0764], ["O", "2a", 0.4557, 0.1373, 0.0968]], "relaxed_in": "r²SCAN+rVV10", "starting_structure": "a measured one from the Crystallography Open Database"}, "values": {"gap_slope_with_pressure_meV_per_GPa": null, "gap_slope_with_log_volume_eV": null, "least_direct_gap_slope_with_log_volume_eV": 1.01, "hydrostatic_bulk_modulus_GPa": 32.6}, "ground_state": {"method": "r²SCAN+rVV10", "program": "dft", "energy_above_hull_meV_per_atom": 74, "band_gap_eV": 5.39, "magnetic_order": "none"}, "notes_on_the_results": {"notes": ["With 2% less and more volume (steps of 0.02 in ln V), and the shape and atoms relaxed, the pressure changes by +0.68 and −0.62 GPa, which is a bulk modulus of 32.6 GPa. Each 1% of volume changes a by 0.26%, b by 0.36% and c by 0.37%, and the angles too.", "The r²SCAN+rVV10 gap changes by −1 meV when squeezed and by −8 meV when stretched. Those make no single slope. The squeezed side alone gives a dE/d ln V of 0.05 eV and the stretched side −0.38, and neither counts as a result.", "The least direct gap changes by −21 meV when squeezed and by +19 meV when stretched, so its dE/d ln V is 1.01 eV and its dE/dP is −30.8 meV per GPa."]}, "run_times": {"this_property": ["r²SCAN+rVV10 relaxation in a fixed cell, 7 runs (58 atoms, 72 k-points): from 26 s (1 step) to 2.0 min (10 steps) on 16 vCPUs (AMD EPYC), summing to 11 min.", "r²SCAN+rVV10 single point with band energies, 3 runs (58 atoms, 24 k-points, bands at 32 k-points): 21 to 31 s each on 16 vCPUs (AMD EPYC), summing to 77 s.", "Together these used 3.2 vCPU-hours."]}}